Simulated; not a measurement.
{"formula": "LaTiSb3", "space_group": "Pbcm", "property": "Mössbauer parameters", "of": {"nucleus": "121Sb"}, "method": {"name": "r²SCAN+rVV10", "program": "dft", "known_error": "In our tests its isomer shifts missed 16 measured ones by 0.5 mm/s on average, and its quadrupole couplings missed 83 measured ones of various elements, three of them Sb's, by 10% in the median."}, "notes": ["The parameters are for atoms at rest. Velocities are for the γ ray of 37.13 keV. The coupling is eQVzz, for the ground level's tabulated quadrupole moment Q of −543 mb (Stone, IAEA, INDC(NDS)-0833, 2021). A site's number counts its element's sites in the structure's order.", "The isomer shift is against InSb, from the density at the nucleus by a straight line that is fitted to the measured shifts of 16 sites. In our tests that line put InSb itself at +0.47 mm/s, and not at zero. How well it ranks similar crystals hasn't been tested.", "Spin–orbit coupling is left out, which can move the gradients at and beside Sb. In our tests it moved some heavy elements' by next to nothing, and Bi's in Bi₂Se₃ by over half."], "values": {"sites": {"Sb1": {"isomer_shift_mm_per_s": -0.99, "quadrupole_coupling_mm_per_s": 17.73, "Vzz_1e21_V_per_m2": -40.4, "asymmetry": 0.03, "Vzz_axis": "along a"}, "Sb2": {"isomer_shift_mm_per_s": 0.63, "quadrupole_coupling_mm_per_s": -7.64, "Vzz_1e21_V_per_m2": 17.4, "asymmetry": 0.2, "Vzz_axis": "at 89° to its shortest bond (to Ti)"}, "Sb3": {"isomer_shift_mm_per_s": 0.1, "quadrupole_coupling_mm_per_s": -5.87, "Vzz_1e21_V_per_m2": 13.4, "asymmetry": 0.75, "Vzz_axis": "at 59° to its shortest bond (to Ti)"}}, "mean_isomer_shift_mm_per_s": -0.09}, "structure": {"cell": {"a": 13.593, "b": 6.316, "c": 6.19}, "sites": [["La", "4d", 0.1872, 0.0074, 0.25], ["Ti", "4c", 0.5853, 0.25, 0], ["Sb", "4c", 0.9981, 0.25, 0], ["Sb", "4d", 0.2801, 0.5111, 0.25], ["Sb", "4d", 0.4287, 0.1083, 0.25]], "relaxed_in": "r²SCAN+rVV10", "starting_structure": "a calculated one from the Alexandria database"}, "ground_state": {"method": "r²SCAN+rVV10", "program": "dft", "energy_above_hull_meV_per_atom": 6, "magnetic_order": "none"}, "notes_on_the_results": {"notes": ["By Löwdin's projections, Sb1's valence shell holds 1.65 s and 3.40 p electrons, of which the p orbital along the axis of Vzz holds 1.39 electrons, and the two across it 1.00 each on average; Sb2's valence shell holds 1.60 s and 3.74 p electrons, of which the p orbital along the axis of Vzz holds 1.14 electrons, and the two across it 1.30 each on average; Sb3's valence shell holds 1.64 s and 3.58 p electrons, of which the p orbital along the axis of Vzz holds 1.11 electrons, and the two across it 1.24 each on average. These counts move charge from anions to cations, so they compare only between sites with like neighbours, and to about 0.03 electron. In our tests such counts followed large changes of a gradient, but not always those of about 10%. In a few test crystals an s electron was worth about −19 mm/s of shift, and a p electron +1."]}, "run_times": {"this_property": ["r²SCAN+rVV10 single point with electric field gradients, 2 runs (20 atoms): 26 s (180 k-points) and 31 s (360 k-points) on 16 vCPUs (AMD EPYC).", "r²SCAN+rVV10 single point (20 atoms, 168 k-points): 28 s on 16 vCPUs (AMD EPYC).", "Together these used 23 vCPU-minutes."]}}